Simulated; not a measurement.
{"formula": "NaNp5S8", "space_group": "I-4", "property": "magnetic ground state among collinear orders", "method": {"name": "r²SCAN", "program": "dft", "known_error": "On compounds of Ce, Yb and the actinides in our tests, it told rightly whether a magnet has a net moment or is an antiferromagnet in 29 of 41, and gave moments to 30 of 43 that have no magnetic order."}, "notes": ["The moments are spins alone, and a site's is that within a sphere whose radius is about 0.4 of its atom's shortest bond.", "A label such as Np1 counts that element's sites, in the structure's order.", "The values with spin–orbit coupling rest on a further run, with no atom moved and the spins started along c. All the others leave it out. A small change in an actinide's spin doesn't show that the coupling matters little.", "A partly filled 5f shell has several states in r²SCAN, and a calculation can end in one that is up to 0.1 eV per atom above the lowest, with another gap and another ranking of the magnetic orders.", "The moments on neptunium are the spins alone, without the orbital moment, which opposes the spin and is usually as large or larger. The real moments on neptunium, and their order, may be quite different, or they may vanish.", "The fillings of the 5f orbitals in these states weren't compared, so some of the difference between them may not be a coupling of the spins.", "r²SCAN puts the filled 5f levels of neptunium too high and the empty ones too low, so the real gap may be much wider than r²SCAN's.", "With spin–orbit coupling a gap in r²SCAN is usually too narrow, so it needn't be nearer the real one than the gap without."], "caution": "Some of these results are doubtful; see the notes after them.", "values": {"magnetic_order": "antiferromagnetic", "kind_of_order_is_decided_in_this_method": true, "net_moment_μB_per_formula_unit": 0.0, "site_moments_μB": {"Np1": [3.68, -3.68], "Np2": [3.66, -3.66], "S1": [0.06, -0.06, 0.03, -0.03], "S2": 0.0}, "with_spin_orbit": {"sizes_of_spin_moments_μB": {"Np": 3.51}}, "without_it_on_the_same_k_points": {"sizes_of_spin_moments_μB": {"Np": 3.66}}, "list_of_orders": [{"order": "the ground state's order (spins opposed in half of the Np1–Np2 pairs at 3.92 Å, none of the Np2–Np2 pairs at 3.97 Å, all at 5.73 Å, half at 5.76 Å and half of the Np1–Np2 pairs at 5.89 Å)", "energy_meV_per_magnetic_atom": -26}, {"order": "spins opposed in 3/4 of the Np1–Np2 pairs at 3.92 Å, half of the Np2–Np2 pairs at 3.97 Å, half at 5.73 Å, half at 5.76 Å and 3/4 of the Np1–Np2 pairs at 5.89 Å", "energy_meV_per_magnetic_atom": -18.4}, {"order": "spins opposed in 1/4 of the Np1–Np2 pairs at 3.92 Å, half of the Np2–Np2 pairs at 3.97 Å, half at 5.73 Å, half at 5.76 Å and 1/4 of the Np1–Np2 pairs at 5.89 Å", "energy_meV_per_magnetic_atom": -16.9}, {"order": "parallel spins", "energy_meV_per_magnetic_atom": 0}]}, "structure": {"cell": {"a": 8.524, "c": 8.527}, "sites": [["Na", "2a", 0, 0, 0], ["Np", "2c", 0, 0.5, 0.25], ["Np", "8g", 0.1324, 0.252, 0.6281], ["S", "8g", 0.0748, 0.3284, 0.9494], ["S", "8g", 0.0759, 0.1802, 0.3095]], "relaxed_in": "r²SCAN", "starting_structure": "a calculated one from the Alexandria database"}, "ground_state": {"method": "r²SCAN", "program": "dft", "energy_above_hull_meV_per_atom": 11}, "notes_on_the_results": {"notes": ["By their coarse meshes of k-points, the list's energies can be several meV off.", "Spins are opposed in half of the Np1–Np2 pairs at 3.94 Å and in none of the Np2–Np2 pairs at 3.98 Å. The pairs that S bridges at over 140° are Np–S–Np at 5.77 Å (159 to 161°), 3/4 opposed; Np–S–Np at 5.82 Å (164°), all parallel; and Np–S–Np at 5.89 Å (164°), half opposed.", "This is the lowest state found from 13 collinear starts. The list's distances and energies, per Np, are from rougher runs with fewer k-points, on the structure relaxed from parallel spins. With the two compared states relaxed and with the full k-points, this state lies 25 meV per Np below parallel spins. The list leaves out further states, from −13.9 up.", "In its magnetic order, a distortion shifts atoms by up to 0.03 Å, which is averaged out in the structure that is given. Before that averaging, Np1 has 8 S at 2.84 to 3.05 Å; half of Np2 has 8 S at 2.82 to 3.09 Å and half has 8 S at 2.83 to 3.11 Å.", "The ground state's band edges weren't searched for again with spin–orbit coupling, so its gap with that may be too wide."]}}